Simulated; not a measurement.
{"formula": "BiScGeO5", "space_group": "C2/c", "property": "large polarons", "method": {"name": "r²SCAN, by Fröhlich's model and Feynman's solution of it, from the band masses, the Born charges and the vibrations at Γ", "program": "dft", "known_error": "In our tests on six simple semiconductors and halides, the electrons' coupling lay within 20% of the value that follows from measurements in five (listed by Devreese, arXiv:cond-mat/0004497) and was half of it in CuCl (whose measured phonon we took from memory), and holes, edges of d or f bands and compounds of Pb, Bi or Po weren't tested."}, "notes": ["The values leave out spin–orbit coupling.", "The remaining notes are on the crystal's structure and ground state.", "With spin–orbit coupling a gap in r²SCAN is usually too narrow, so it needn't be nearer the real one than the gap without."], "caution": "Some of these results are doubtful; see the notes after them.", "structure": {"cell": {"a": 6.782, "b": 9.341, "c": 7.259, "beta": 112.68}, "sites": [["Bi", "4e", 0, 0.3145, 0.25], ["Sc", "4a", 0, 0, 0], ["Ge", "4e", 0, 0.6749, 0.25], ["O", "4e", 0, 0.0904, 0.25], ["O", "8f", 0.1152, 0.2146, 0.6173], ["O", "8f", 0.1839, 0.4321, 0.9323]], "relaxed_in": "r²SCAN", "starting_structure": "a calculated one from the Alexandria database"}, "values": {"electron_frohlich_coupling": null, "electron_polaron_binding_meV": null, "electron_polaron_mass_m_e": null, "hole_frohlich_coupling": null, "hole_polaron_binding_meV": null, "hole_polaron_mass_m_e": null, "mean_longitudinal_polar_phonon_meV": null}, "ground_state": {"method": "r²SCAN", "program": "dft", "energy_above_hull_meV_per_atom": 45, "magnetic_order": "none"}, "notes_on_the_results": {"notes": ["A vibration at Γ is imaginary, at 78i cm⁻¹, so the crystal would distort. That vibration's kinetic energy is 45% Bi, 33% O and 16% Ge. The model can't be solved with that vibration. ε∞, which doesn't depend on the vibrations, is 4.67.", "The remaining notes are on the crystal's structure and ground state.", "Without spin–orbit coupling, a wide gap in r²SCAN of an oxide of Bi is typically within about 10% of the measured edge of absorption."]}, "run_times": {"this_property": ["r²SCAN DFPT Γ-point phonons, permittivity and Born charges with their ground state (16 atoms, 48 k-points, further k-points of its own for the field's response): 57 s on 16 vCPUs (Intel Xeon).", "r²SCAN single point with band energies, 2 runs (16 atoms, 48 k-points): 7 s (bands at 105 k-points) and 21 s (bands at 197 k-points) on 16 vCPUs.", "r²SCAN single point with band energies (16 atoms, 48 k-points, bands at 1 k-point): 11 s on 4 vCPUs (Intel Xeon).", "Together these used 23 vCPU-minutes."]}}